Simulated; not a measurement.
{"formula": "Ba4InO", "space_group": "I4_1/a", "property": "Bader charges", "method": {"name": "r²SCAN, with Bader's analysis of the density", "program": "our DFT code", "known_error": "In our tests on over 100 crystals, our DFT code's and VASP's mean charges of an element differed by 0.01 e in the median, and by about 0.3 e at most, in perchlorates, where our DFT code's match a calculation with all the electrons."}, "notes": ["A Bader charge is not an oxidation state: in a salt it's usually smaller, and in an alloy it also counts how the atoms share the space.", "Our own script averages the atoms' charges, and gives any maximum of the density on a bond between two like atoms of a non-metal or metalloid to those atoms.", "Electrons between the atoms, as in an electride, count as an atom's unless the density has a maximum there.", "The remaining notes are on the crystal's structure and ground state.", "r²SCAN can give a metal moments that are too large, or that the real one lacks, and can choose the wrong order."], "values": {"mean_charges_e": {"Ba": 0.99, "In": -2.45, "O": -1.51}, "mean_basin_volumes_Å3": {"Ba": 41.6, "In": 80.2, "O": 20.6}}, "structure": {"origin_choice": 2, "cell": {"a": 7.616, "c": 18.415}, "sites": [["Ba", "16f", 0.1312, 0.0042, 0.3044], ["In", "4a", 0, 0.25, 0.125], ["O", "4b", 0, 0.25, 0.625]], "relaxed_in": "r²SCAN", "starting_structure": "a calculated one from the Alexandria database"}, "ground_state": {"method": "r²SCAN", "program": "our DFT code", "energy_above_hull_meV_per_atom": 82, "magnetic_order": "ferromagnetic", "kind_of_order_is_decided_in_this_method": false}, "notes_on_the_results": {"notes": ["The remaining notes are on the crystal's structure and ground state.", "Another structure of this formula, one from Alexandria in space group Cmcm, lies 53 meV per atom below the crystal."]}, "run_times": {"this_property": ["Our DFT code, r²SCAN single point with Bader charges (12 atoms, 200 k-points, spin-polarised): 64 s on 16 vCPUs (AMD EPYC)."]}}